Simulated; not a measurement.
{"formula": "Y3C5", "space_group": "P4/mmm", "property": "electric field gradients and quadrupole couplings", "method": {"name": "r²SCAN", "program": "dft", "known_error": "In our tests on 74 crystals, 83 quadrupole couplings of various elements lay typically 10% from the measured ones, and within 25% four times in five, though small ones can be far off."}, "notes": ["The gradients are for atoms at rest. Vzz is the tensor's principal value of largest size. A site's number counts its element's sites in the structure's order."], "caution": "Some of these results are doubtful; see the notes after them.", "structure": {"cell": {"a": 3.505, "c": 9.741}, "sites": [["Y", "1a", 0, 0, 0], ["Y", "2h", 0.5, 0.5, 0.3033], ["C", "1b", 0, 0, 0.5], ["C", "2g", 0, 0, 0.3626], ["C", "2h", 0.5, 0.5, 0.07]], "relaxed_in": "r²SCAN", "starting_structure": "a calculated one from the Alexandria database"}, "values": {"sites": {"Y1": {"Vzz_1e21_V_per_m2": 10.1, "asymmetry": 0.0}, "Y2": {"Vzz_1e21_V_per_m2": 6.83, "asymmetry": 0.0}, "C1": {"Vzz_1e21_V_per_m2": -4.82, "asymmetry": 0.0, "Vzz_axis": "along c (towards a neighbouring C)"}, "C2": {"Vzz_1e21_V_per_m2": -0.52, "asymmetry": 0.0, "Vzz_axis": "along c (towards a neighbouring C)"}, "C3": {"Vzz_1e21_V_per_m2": -3.24, "asymmetry": 0.0, "Vzz_axis": "along c (towards a neighbouring C)"}}}, "ground_state": {"method": "r²SCAN", "program": "dft", "energy_above_hull_meV_per_atom": 93, "magnetic_order": "none"}, "notes_on_the_results": {"notes": ["By Löwdin's projections, C1's p orbital along the axis of Vzz holds 1.10 electrons, and the two across it 0.97 each on average; C2's p orbital along the axis of Vzz holds 1.15 electrons, and the two across it 1.17 each on average; C3's p orbital along the axis of Vzz holds 1.17 electrons, and the two across it 1.07 each on average. These counts move charge from anions to cations, so they compare only between sites with like neighbours, and to about 0.03 electron. In our tests an imbalance of under 0.2 electron followed the gradient poorly.", "At Y1 and Y2, a coarser mesh of k-points may change the gradient by up to a quarter, or by 0.04 × 10²¹ V/m² where it is small."]}, "run_times": {"this_property": ["r²SCAN single point with electric field gradients (8 atoms, 3,380 k-points): 8 s on 16 vCPUs (AMD EPYC).", "r²SCAN single point with electric field gradients (8 atoms, 1,568 k-points): 11 s on 4 vCPUs (AMD EPYC).", "r²SCAN single point (8 atoms, 726 k-points): 7 s on 4 vCPUs (AMD EPYC).", "Together these used 3.3 vCPU-minutes."]}}